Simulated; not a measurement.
{"title": "Dissociative adsorption, on Pt(111), with a quarter layer of O in fcc hollows (2×2): Ru(dmbd)(CO)₃ dissociates at its bond to CO", "sort": "dissociative adsorption", "process": "Steps of this sort occur in chemical vapour and atomic layer deposition. These molecules and this surface are one of many combinations that were calculated for comparison, and need not be a working process.", "equation": "Ru(dmbd)(CO)₃ → Ru(dmbd)(CO)₂* + CO*", "notation": "A star marks what is bound to the surface. dmbd is 2,3-dimethylbutadiene and CO is carbonyl.", "surface": "Pt(111), with a quarter layer of O in fcc hollows (2×2)", "molecules": ["Ru(dmbd)(CO)₃, tricarbonyl(2,3-dimethylbutadiene)ruthenium"], "series": [{"series": "on several surfaces: Ru(dmbd)(CO)₃ dissociates at its bond to CO", "what_changes": "the surface", "here": "Pt(111), with a quarter layer of O in fcc hollows (2×2)"}], "method": {"slab": "The slab was cut from the bulk crystal, with 4 atomic layers. The lowest 2 are held at the bulk's places. The cell has r²SCAN+rVV10's own lattice constants. For this record DFT relaxed all but the 32 held atoms of the slab's 68 (Pt₆₄O₄), in a periodic cell of 11.10 by 11.10 Å at 120° (1.07 nm²) that is 27.5 Å high.", "dft": "Plane-wave PAW DFT in our DFT code, with a cutoff of 570 eV (around which the plane waves fade out), a 3×3 mesh of k-points centred on Γ, Gaussian smearing of 0.2 eV and a dipole correction. Each gas is one molecule in a box, at the same cutoff. Structures were converged on r²SCAN+rVV10's own forces, to 0.03 eV/Å unless a doubt says otherwise, by our optimiser, in which a learned potential only chooses the next point. Each energy is then a single point with a search for lower electronic states, magnetic ones included. The values in rev-vdW-DF2 and RPBE are such single points on r²SCAN+rVV10's structures, and not those methods' own minima or saddles. RPBE has no dispersion term, so can put a state that dispersion binds, as it does a large adsorbed molecule, far too high.", "search": "Paths were searched with the potential PET-MAD (PET-MAD-S 1.6, learned from r²SCAN without spin), with D3(BJ) added. From 18 choices of reacting atoms it relaxed 222 poses with the bonds half made, tried to climb from 34 of them to saddles, and drove the bonds from 20 other starts, and found 17 paths, repeats included. The choices were of these sorts: with the molecule's Ru brought to an O atom bonded to three Pt, and its C to a Pt atom bonded to nine Pt; with the molecule's Ru brought to an O atom bonded to three Pt, and its C to a Pt atom bonded to one O and nine Pt; over one Pt atom; with the molecule's Ru brought to a Pt atom bonded to one O and nine Pt, and its C to a Pt atom bonded to nine Pt; with the molecule's Ru brought to a Pt atom bonded to nine Pt, and its C to a Pt atom bonded to one O and nine Pt; with the molecule's Ru brought to a Pt atom bonded to one O and nine Pt, and its C to a Pt atom bonded to one O and nine Pt; with only the ligand brought to a Pt atom bonded to nine Pt. A second learned potential made 192 further searches for saddles and relaxed 200 poses of the adsorbed gas. The path that is given began as the second potential's proposal. 7 of the lowest paths were then tried in DFT. The record gives one that runs downhill from the gas if there is one, and otherwise the lowest, preferring those without side reactions. Each saddle has a negative curvature in DFT, and was followed down on both sides. A lower path, or another reaction altogether, may exist. Any barrier between the gas and the path's start wasn't searched for in DFT.", "zero_point_terms": "They are harmonic, from the vibrations of 4 atoms at and around the reacting bonds, with all the others held. Each is for r²SCAN+rVV10's own states, and needn't suit a method whose value is between others. None is given for a value whose free molecule isn't wholly among those atoms.", "warnings": "The optimiser's points go through the program's interface for dynamics, which can warn of a trajectory's energy whenever the search jumps to an unrelated structure. A real change of electronic state at a given structure shows against its single point, and is then listed as a doubt."}, "known_errors": ["This sort of step missed our check against measurements. Against 10 barriers from the gas to the dissociation of H₂, CH₄ and NH₃ on elemental metals, derived from experiments, r²SCAN+rVV10 was off by 0.34 eV on average (55% of their mean size), and too low in 9. Of 24 differences over 0.3 eV between those cases, r²SCAN+rVV10 had the right sign in 24, and was off by 0.26 eV (35%) on average. Most of the references are for a rigid face, where ours relaxes. That of H₂ on Ru is on the way in from the gas, where ours is a later saddle. No precursor was checked.", "In 97 random steps of this kind, searched with one potential, a second search with twice the tries found a path more than 0.1 eV lower, or one with no barrier, in 16, where barriers averaged 0.9 eV. Three slower ones hadn't ended, and neither search can find a mechanism that wasn't among its routes.", "On our structures, mostly of non-metals, VASP's single points repeated 133 of r²SCAN+rVV10's barriers to 0.008 eV on average (1% of their mean size), and 159 reaction energies to 0.012 eV (1%). A finer k-mesh moved such values by under 0.01 eV on average (under 1%), and by 0.17 eV at most.", "Energies are electronic ones, extrapolated to no smearing, with no zero-point, thermal or entropy terms and no spin–orbit coupling. They hold for this slab and coverage, and the slab's size wasn't varied for this case."], "doubts": ["Some of these results are doubtful; see the notes after them."], "reacting_bonds": {"site_and_mechanism": "with only the ligand brought to a Pt atom bonded to nine Pt", "bonds_to_break": ["Ru69–C86"], "pairs_that_the_search_drew_together": ["C86–Pt62"]}, "outcome": "One saddle was found on the path.", "values": [{"quantity": "barrier", "definition": "The energy of the saddle less that of the path's start.", "eV": {"r²SCAN+rVV10": 0.24, "rev-vdW-DF2": 0.31, "RPBE": 0.29}, "agreement": "The slab's 2 methods with dispersion span 0.07 eV, or 29% of r²SCAN+rVV10's value.", "zero_point_term_to_add_eV": {"r²SCAN+rVV10": -0.02}}, {"quantity": "saddle's energy from the gas", "definition": "The energy of the saddle less that of the reactants apart. It's negative where the saddle lies below the gas's level.", "eV": {"r²SCAN+rVV10": -1.48, "rev-vdW-DF2": -0.92, "RPBE": 1.2}, "agreement": "The slab's 2 methods with dispersion agree on the sign, and span 0.56 eV, or 38% of r²SCAN+rVV10's value. RPBE, without dispersion, has the opposite sign to r²SCAN+rVV10."}, {"quantity": "reverse barrier", "definition": "The energy of the saddle less that of the path's end.", "eV": {"r²SCAN+rVV10": 0.93, "rev-vdW-DF2": 0.81, "RPBE": 0.49}, "agreement": "The slab's 2 methods with dispersion span 0.12 eV, or 13% of r²SCAN+rVV10's value.", "zero_point_term_to_add_eV": {"r²SCAN+rVV10": -0.03}}, {"quantity": "largest rise", "definition": "Each method's own largest rise from one state to a later one, between the reactants and the products, among the states that it calculated. In r²SCAN+rVV10 it's from the path's start to the saddle.", "eV": {"r²SCAN+rVV10": 0.24, "rev-vdW-DF2": 0.31, "RPBE": 1.2}, "agreement": "The slab's 2 methods with dispersion span 0.07 eV, or 29% of r²SCAN+rVV10's value.", "zero_point_term_to_add_eV": {"r²SCAN+rVV10": -0.02}}, {"quantity": "adsorption energy", "definition": "The energy of the path's start less that of the reactants apart. It's negative where the gas binds, before it reacts. Only places near the reacting sites were searched.", "eV": {"r²SCAN+rVV10": -1.73, "rev-vdW-DF2": -1.23, "RPBE": 0.91}, "agreement": "The slab's 2 methods with dispersion agree on the sign, and span 0.50 eV, or 29% of r²SCAN+rVV10's value. RPBE, without dispersion, has the opposite sign to r²SCAN+rVV10."}, {"quantity": "reaction energy", "definition": "The energy of the path's end less that of the reactants apart. It's negative where the step releases energy. The product is the minimum in which this path ends, and may not be the lowest.", "eV": {"r²SCAN+rVV10": -2.41, "rev-vdW-DF2": -1.73, "RPBE": 0.71}, "agreement": "The slab's 2 methods with dispersion agree on the sign, and span 0.68 eV, or 28% of r²SCAN+rVV10's value. RPBE, without dispersion, has the opposite sign to r²SCAN+rVV10."}, {"quantity": "reaction energy to the lowest product found", "definition": "The same equation's energy, to the lowest product of a separate search over sites and conformers, which a learned potential proposed and DFT relaxed. No path to that product was calculated. This case's series take this value. Its route or site, before it relaxed: with the molecule's Ru brought to a Pt atom bonded to nine Pt, and its C to a Pt atom bonded to one O and nine Pt. In it C86 is bonded to O87 and Pt62.", "eV": {"r²SCAN+rVV10": -3.17, "rev-vdW-DF2": -2.57, "RPBE": -0.17}, "agreement": "The slab's 2 methods with dispersion agree on the sign, and span 0.60 eV, or 19% of r²SCAN+rVV10's value. RPBE, without dispersion, has the same sign as r²SCAN+rVV10."}], "notes": ["No rate is given, since the barrier or the vibrations that were calculated don't support one."], "states": {"about": "All of these are r²SCAN+rVV10's, unless a key names another method. An atom's number is its place in the cell, and a bonded neighbour is any atom within about 1.3 times the sum of the covalent radii, which at a saddle can be a mere contact. Energies count from the surface before the step, with any arriving gas far away. An imaginary wavenumber is from DFT's curvature along a direction that the optimiser's model gave, so its size is a lower limit. Stiff vibrations are the harmonic ones above 1300 cm⁻¹, of the atoms around the reacting bonds alone. Where a molecule has no bound empty level, its LUMO is a state of its box. A d band's centre is taken from 10 eV below the Fermi level to 5 eV above. The dipole is the whole cell's, and is positive where its positive end is on top.", "in_order": [{"state": "the surface before the step", "is": "a minimum", "bonded_neighbours_Å": {"Pt62": "9 Pt at 2.75 to 2.78"}, "bader_charges_e": {"Pt62": -0.06}, "work_function_eV": 5.89, "d_band_centres_from_the_fermi_level_eV": {"Pt62": -2.5}, "dipole_e_Å": -0.05}, {"state": "the arriving gas", "is": "a molecule of RuC₉H₁₀O₃", "lengths_Å": {"Ru69–C86": 1.91}, "stiff_vibrations_per_cm": [2051], "bonded_neighbours_Å": {"Ru69": "C88 1.91, C86 1.91, C90 1.91, C75 2.20, C70 2.20, C73 2.21, C71 2.21", "C86": "O87 1.15, Ru69 1.91"}, "bader_charges_e": {"Ru69": 0.87, "C86": 0.99}, "homo_lumo_gap_eV": {"r²SCAN+rVV10": 4.22}}, {"state": "the path's start", "is": "a minimum", "energy_eV": -1.73, "lengths_Å": {"Ru69–C86": 2.11, "C86–Pt62": 2.02}, "stiff_vibrations_per_cm": [1822], "bonded_neighbours_Å": {"Pt62": "C86 2.02, 9 Pt at 2.78 to 3.01, Ru69 3.12", "Ru69": "C90 1.87, C88 2.01, C86 2.11, C70 2.13, C71 2.16, C73 2.33, C75 2.37, Pt57 2.83, Pt62 3.12", "C86": "O87 1.17, Pt62 2.02, Ru69 2.11"}, "bader_charges_e": {"Pt62": 0.02, "Ru69": 0.84, "C86": 0.89, "sum over the atoms from the gas": 0.24}, "work_function_eV": 4.57, "dipole_e_Å": 0.73, "other_bonds_since_the_reactants": "Pt57–Ru69, Pt57–C88 and Pt62–Ru69 formed"}, {"state": "the saddle", "is": "a saddle", "energy_eV": -1.48, "lengths_Å": {"Ru69–C86": 2.68, "C86–Pt62": 1.87}, "imaginary_wavenumber_per_cm": 43, "stiff_vibrations_per_cm": [1978], "bonded_neighbours_Å": {"Pt62": "C86 1.87, 9 Pt at 2.79 to 2.97", "Ru69": "C90 1.86, C88 1.95, C70 2.13, C71 2.16, C73 2.35, C75 2.41, Pt57 2.77", "C86": "O87 1.15, Pt62 1.87"}, "bader_charges_e": {"Pt62": 0.1, "Ru69": 0.77, "C86": 1.03, "sum over the atoms from the gas": 0.3}, "work_function_eV": 4.41, "dipole_e_Å": 0.82, "other_bonds_since_the_reactants": "Pt57–Ru69 and Pt57–C88 formed"}, {"state": "the path's end", "is": "a minimum", "energy_eV": -2.41, "lengths_Å": {"Ru69–C86": 3.82, "C86–Pt62": 1.84}, "stiff_vibrations_per_cm": [2084], "bonded_neighbours_Å": {"Pt62": "C86 1.84, 9 Pt at 2.73 to 2.96", "Ru69": "C90 1.83, C88 1.95, C70 2.15, C71 2.25, C73 2.48, Pt57 2.68, Pt58 2.70, Pt53 2.81", "C86": "O87 1.14, Pt62 1.84"}, "bader_charges_e": {"Pt62": 0.12, "Ru69": 0.78, "C86": 1.12, "sum over the atoms from the gas": 0.49}, "work_function_eV": 4.6, "dipole_e_Å": 0.72, "other_bonds_since_the_reactants": "Pt53–Ru69, Pt54–C75, Pt57–Ru69, Pt57–C88 and Pt58–Ru69 formed, and Ru69–C75 parted"}]}, "structures": {"about": "Positions in Å of the reacting groups and the atoms that hold them, with the vacuum along +z. The slab is periodic in its plane, so two bonded atoms may be printed a cell apart. The minima and saddles are r²SCAN+rVV10's.", "the path's start": "Pt53 -8.31 6.46 12.81; Pt54 -9.72 8.82 12.72; Pt57 -5.71 6.40 13.34; Pt58 -6.97 8.77 12.83; Pt62 -4.20 8.82 13.11; Ru69 -5.39 7.75 15.80; C70 -5.86 7.23 17.81; C71 -5.69 8.65 17.74; C72 -4.64 9.36 18.53; C73 -6.65 9.35 16.93; C74 -6.60 10.85 16.84; C75 -7.57 8.60 16.19; H76 -5.11 6.66 18.36; H77 -6.85 6.79 17.86; H78 -4.21 10.20 17.99; H79 -5.08 9.74 19.46; H80 -3.84 8.68 18.81; H81 -5.62 11.23 16.54; H82 -6.80 11.24 17.84; H83 -7.35 11.23 16.16; H84 -8.18 9.11 15.46; H85 -7.98 7.67 16.57; C86 -4.21 9.34 15.07; O87 -3.65 10.23 15.59; C88 -6.30 6.02 15.33; O89 -6.85 5.06 15.68; C90 -3.72 6.98 16.15; O91 -2.73 6.54 16.53", "the saddle": "Pt53 -8.32 6.43 12.78; Pt54 -9.72 8.80 12.72; Pt57 -5.77 6.27 13.35; Pt58 -6.96 8.73 12.86; Pt62 -4.18 8.76 13.04; Ru69 -5.89 7.62 15.76; C70 -6.50 7.01 17.71; C71 -6.40 8.44 17.70; C72 -5.43 9.17 18.58; C73 -7.32 9.14 16.84; C74 -7.29 10.64 16.79; C75 -8.15 8.40 15.99; H76 -5.77 6.47 18.30; H77 -7.46 6.52 17.63; H78 -5.02 10.05 18.11; H79 -5.95 9.48 19.50; H80 -4.61 8.51 18.87; H81 -6.31 11.03 16.51; H82 -7.51 11.01 17.80; H83 -8.02 11.03 16.10; H84 -8.73 8.94 15.25; H85 -8.51 7.41 16.22; C86 -4.09 9.35 14.81; O87 -3.83 9.95 15.77; C88 -6.46 5.83 15.22; O89 -6.92 4.83 15.62; C90 -4.20 6.98 16.22; O91 -3.21 6.62 16.68", "the path's end": "Pt53 -8.30 6.44 12.90; Pt54 -9.70 8.80 12.99; Pt57 -5.71 6.23 13.42; Pt58 -6.94 8.76 12.97; Pt62 -4.17 8.71 12.94; Ru69 -7.22 7.42 15.30; C70 -8.66 6.59 16.66; C71 -8.61 7.98 16.97; C72 -8.13 8.42 18.33; C73 -9.03 8.95 16.02; C74 -8.75 10.40 16.29; C75 -10.10 8.67 15.07; H76 -8.31 5.90 17.41; H77 -9.40 6.19 15.97; H78 -7.50 9.30 18.30; H79 -9.01 8.65 18.93; H80 -7.58 7.62 18.83; H81 -7.70 10.60 16.48; H82 -9.32 10.71 17.18; H83 -9.07 11.02 15.45; H84 -10.86 9.45 15.15; H85 -10.55 7.69 15.21; C86 -3.87 9.16 14.70; O87 -3.61 9.48 15.76; C88 -6.44 5.63 15.29; O89 -6.24 4.64 15.87; C90 -5.97 7.81 16.57; O91 -5.19 7.93 17.41"}, "notes_on_the_results": {"doubts": ["The program warned of the electronic state or energy of the lowest product (unconfirmed nonmagnetic state).", "One of the potential's lowest adsorbed complexes reacted as DFT relaxed it, by this step or another, so there may be a way with no barrier, or a deeper well before the saddle."]}, "run_times": ["search for the step's paths with the learned potential PET-MAD and D3(BJ) (91 atoms): 9,239 s on 16 vCPUs (AMD EPYC).", "first guesses at the step's saddles with the learned potential PET-MAD and D3(BJ) (91 atoms): 351 s on 16 vCPUs (Intel Xeon).", "searches for saddles and their ends with a learned potential, and not DFT, 3 runs (91 atoms): 12 to 660 s each on one shared H100.", "turning groups about their bonds, with no energies: 3 s on 4 vCPUs (Intel Xeon).", "relaxations with a learned potential, and not DFT, 2 runs (91 atoms): 22 to 54 s each on one shared H100.", "checks of the proposed structures with the learned potential PET-MAD and D3(BJ), 2 runs (91 atoms): 62 to 180 s each on 8 vCPUs (AMD EPYC).", "r²SCAN+rVV10 relaxation in our DFT code, with the learned potential PET-MAD choosing the steps, 9 runs (68 to 91 atoms): 229 to 1,193 s each on 16 vCPUs (AMD EPYC, Intel Xeon).", "r²SCAN+rVV10 single point in our DFT code, with a search for lower electronic states, 11 runs (68 to 91 atoms): 1,479 to 9,992 s each on 16 vCPUs (AMD EPYC, Intel Xeon).", "r²SCAN+rVV10 relaxation of a molecule in our DFT code, with the learned potential PET-MAD choosing the steps (23 atoms): 36 s on 16 vCPUs (AMD EPYC).", "r²SCAN+rVV10 single point of a molecule in our DFT code, with a search for lower electronic states (23 atoms): 39 s on 16 vCPUs (AMD EPYC).", "r²SCAN+rVV10 search for saddles and their ends in our DFT code, with the learned potential PET-MAD choosing the steps (91 atoms): 9,598 s on 16 vCPUs (AMD EPYC).", "a run of our DFT code that needed more memory (91 atoms): 875 s on 16 vCPUs (AMD EPYC).", "r²SCAN+rVV10 single point in our DFT code, with a search for lower electronic states (91 atoms): 908 s on 32 vCPUs (AMD EPYC).", "search for the lowest product with the learned potential PET-MAD and D3(BJ) (91 atoms): 357 s on 16 vCPUs (Intel Xeon).", "rev-vdW-DF2 single point in our DFT code, with a search for lower electronic states, 2 runs (68 to 91 atoms): 607 to 818 s each on 16 vCPUs (AMD EPYC).", "RPBE single point in our DFT code, with a search for lower electronic states, 2 runs (68 to 91 atoms): 507 to 828 s each on 16 vCPUs (AMD EPYC).", "rev-vdW-DF2 single point of a molecule in our DFT code, with a search for lower electronic states (23 atoms): 35 s on 16 vCPUs (AMD EPYC).", "RPBE single point of a molecule in our DFT code, with a search for lower electronic states (23 atoms): 12 s on 16 vCPUs (AMD EPYC).", "rev-vdW-DF2 single points on 3 structures in our DFT code, with a search for lower electronic states (91 atoms): 2,582 s on 16 vCPUs (AMD EPYC).", "RPBE single points on 3 structures in our DFT code, with a search for lower electronic states (91 atoms): 2,282 s on 16 vCPUs (AMD EPYC).", "r²SCAN+rVV10 force constants by finite differences in our DFT code, 5 runs (23 to 91 atoms): 107 to 2,179 s each on 16 vCPUs (AMD EPYC)."]}